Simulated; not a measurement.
{"formula": "BiOF", "space_group": "P4/nmm", "property": "lattice thermal conductivity", "of": {"temperature_K": 300}, "method": {"name": "harmonic phonons by finite displacements in r²SCAN", "program": "Our DFT code for the forces and phonopy 4.13 for the interpolation, with our own scripts for the force constants and sums", "known_error": "In our tests of r²SCAN, 11 of 136 crystals with a measured structure had an imaginary mode, and in 7 crystals whose lowest mode was at 20i to 73i cm⁻¹, VASP's lay within 9 cm⁻¹ of it."}, "notes": ["The vibrations are calculated without spin–orbit coupling, which can shift them with such heavy atoms.", "The remaining notes are on the crystal's structure and ground state.", "With spin–orbit coupling a gap in r²SCAN is usually too narrow, so it needn't be nearer the real one than the gap without."], "caution": "Some of these results are doubtful; see the notes after them.", "values": {"conductivity_W_per_m_K": null}, "structure": {"origin_choice": 2, "cell": {"a": 3.741, "c": 6.217}, "sites": [["Bi", "2c", 0.25, 0.25, 0.2077], ["O", "2a", 0.75, 0.25, 0], ["F", "2c", 0.25, 0.25, 0.6531]], "relaxed_in": "r²SCAN", "starting_structure": "a measured one from the Crystallography Open Database"}, "ground_state": {"method": "r²SCAN", "program": "our DFT code", "energy_above_hull_meV_per_atom": 0, "magnetic_order": "none"}, "notes_on_the_results": {"notes": ["No conductivity was calculated, since the Boltzmann equation needs every phonon to be real.", "There are imaginary modes at 7 of the 10 wavevectors that were calculated. The lowest calculated mode is 54i cm⁻¹ at M. It has 56% of its kinetic energy on F and 44% on Bi, and moves the atoms mostly perpendicular to c. F moves furthest. So the crystal would distort at 0 K, unless zero-point motion prevents it. Heat can make such a structure stable, which harmonic phonons can't show.", "The remaining notes are on the crystal's structure and ground state.", "Without spin–orbit coupling, a wide gap in r²SCAN of an oxide of Bi is typically within about 10% of the measured edge of absorption."]}, "run_times": {"this_property": ["Our DFT code, r²SCAN single point, 20 runs: from 7 s (6 atoms, 256 k-points) to 49 s (12 atoms, 128 k-points) on 4 vCPUs (AMD EPYC), summing to 8.5 min.", "Our DFT code, r²SCAN single point, 17 runs (24 atoms, 64 k-points): 14 to 27 s each on 16 vCPUs (AMD EPYC), summing to 5.9 min.", "Our DFT code, r²SCAN DFPT permittivity and Born charges with their ground state (6 atoms, 100 k-points, further k-points of its own for the field's response): 9 s on 4 vCPUs (AMD EPYC).", "phonopy, phonon spectrum and thermal properties from given force constants (6 atoms): 1 s on 4 vCPUs (Intel Xeon).", "phonopy, phonon density of states from given force constants (6 atoms): 1 s on 4 vCPUs (Intel Xeon).", "Together these used 2.2 vCPU-hours."]}}